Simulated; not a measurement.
{"film": "amorphous In–Ga–Zn oxide (In:Ga:Zn = 4:2:3)", "atoms_in_a_cell": {"In": 32, "Ga": 16, "Zn": 24, "O": 96}, "method": "Plane-wave PAW calculations in our DFT code, on periodic amorphous cells of about 72 metal atoms, which a learned potential quenched and r²SCAN relaxed. The other methods are single points there, and the nuclei are at rest. DD-PBE0 has 1/ε∞ of exact exchange, and HISS is a double range-separated hybrid. DD-RSH-CAM has Thomas and Fermi's range here, counting the d shells, which isn't fitted to ε(q) as the published method's is. In the gaps that share is 0.267 and that range 1.28 Å⁻¹, while for ε∞ DD-PBE0's share is 1.11 over r²SCAN's ε∞ of the cell. The structures are from the one k-point (¼, ¼, ¼), and the levels and masses from a 2×2×2 mesh that includes Γ. Permittivities are by perturbation theory, with the field on a shifted 2×2×2 mesh. The middle of the smooth cutoff is at 540 eV, or 510 in the hybrids and 570 in TASK, and the ageing's trials were at 330.", "film's_making": "The film is modelled by 6 cubic, periodic and stoichiometric cells of 168 atoms, with no surface and no hydrogen of their own. A learned potential cooled each from a melt, at 10 K/ps from 1,900 to 700 K, at no pressure. 2 more of this film's cells were dropped for beginning to crystallise. r²SCAN relaxed the cells to zero pressure, though a cube keeps a shear stress of about 1 GPa, and aged them: it put a vacancy (neutral, and +2) or a proton at each O, or a hydride beside each metal atom, relaxed, undid that and relaxed again, and kept any form that was over 0.04 eV lower with no O–O or metal–metal bond. A wider search can still find lower ones. A sputtered or ALD film isn't made so, and its structure may differ.", "definitions": "The gap is from the highest filled level to the lowest empty one. The former is a localised tail state, so it isn't a Tauc gap. An edge's zero is the electrostatic potential within 0.5 Å of the O nuclei, less the free atom's, as a mean. It depends on the PAW datasets, so only changes between films in one method mean anything. Those aren't band offsets, since the zero moves with O's neighbours, as a core level does. The mass is the mean of three at the conduction band's minimum, with no carriers. The ions' part is harmonic and at fixed strain, and one soft mode can raise it greatly, so a film's is its cells' median. A metal atom is bonded to each O within 2.65 Å for In, 2.4 for Ga and 2.5 for Zn. The number of atoms that a state is spread over is the inverse of the sum of their shares' squares. Bragg strength is the mean of the three largest |⟨exp(ik·r)⟩|², and crystal-like atoms are counted by Steinhardt's q₆, each for the more ordered of the cations and the anions. A cell that passed 0.35 or 25% was dropped.", "known_errors": "In one cell of InGaZnO₄, Γ alone gave gaps within 0.05 eV (1.1%) of this mesh's in r²SCAN, TASK, HSE06, PBE0, DD-RSH-CAM and G₀W₀, and finer meshes raised r²SCAN's ε∞ by 0.4%. G₀W₀'s gap there, at Γ, was 21% wider from HSE06 than from r²SCAN. Before any ageing, eight cells of InGaZnO₄ that were three times as large had mean gaps at Γ 11 ± 4% narrower in r²SCAN and 7 ± 2% in HSE06 than eight of this size (with standard errors). So the gap isn't converged in size, probably since a larger cell holds a deeper tail state. In r²SCAN those cells were 1.3 ± 0.8% denser, and their mean bonds 0.1 to 0.2% longer. For ten cells drawn at random across the films, r²SCAN in VASP (at 600 eV, with its own PAW datasets) gave gaps at Γ 1.2 to 2.7% narrower than our DFT code's, and pressures of 0.8 to 1.1 GPa, which our DFT code's stiffnesses turn into 0.8 to 1.2% more volume. With harder datasets, at 750 eV and Γ alone, one of them had −0.6 GPa.", "lab_check": "Against measured films, r²SCAN's densities of InGaZnO₄, In₂O₃ and Ga₂O₃ were 2.3% off and the peaks of six bond lengths 0.9% (root mean squares), within our bars of 5 and 2%. Ten measured gaps, of eight compositions from In:Ga:Zn 1:0:1 to Ga₂O₃, were compared with the nearest of ours. On average HSE06's were 21% too narrow, which misses our bar of 15%, r²SCAN's 56%, TASK's 25% and those of G₀W₀ on r²SCAN 6%, while HISS's were 8% too wide, DD-PBE0's 9% and DD-RSH-CAM's 34%. A measured gap is an extrapolated onset, which leaves out the tail states that set these. HSE06's changes with composition were off by 18% of the measured changes (0.14 eV), within our bar of 50%. With no bar set, for InGaZnO₄ and Ga₂O₃ the root of DD-PBE0's ε∞ was 3 to 5% under the refractive index at 620 to 980 nm, and that ε∞ with the ions' part was 1 and 10% over the static permittivity. The masses and edges weren't checked.", "cell": 3, "structure_in_r²SCAN": {"cube's_side_Å": 13.0016, "positions_Å": ["In 3.236 6.623 4.738", "In 0.403 8.654 11.259", "In 12.879 2.333 11.821", "In 8.726 2.257 7.540", "In 7.177 10.758 3.857", "In 9.782 9.937 10.352", "In 10.202 0.039 12.373", "In 9.781 8.679 4.964", "In 8.230 8.228 7.716", "In 8.060 0.985 2.087", "In 2.791 1.740 6.686", "In 5.176 1.879 0.215", "In 6.484 7.187 4.557", "In 9.994 2.892 3.761", "In 6.111 9.829 9.825", "In 6.751 4.504 2.890", "In 12.843 6.750 5.976", "In 9.904 12.950 5.300", "In 11.469 9.590 7.708", "In 10.845 0.212 9.148", "In 8.242 2.299 11.422", "In 5.654 2.320 8.656", "In 11.477 6.852 9.387", "In 7.525 10.704 0.292", "In 8.090 5.092 9.349", "In 3.723 7.862 11.828", "In 0.809 3.915 4.654", "In 1.874 7.307 8.536", "In 3.640 12.189 5.074", "In 0.524 4.103 8.489", "In 4.804 9.484 6.372", "In 8.885 7.742 1.879", "Ga 11.271 10.218 0.014", "Ga 4.503 6.260 1.689", "Ga 1.787 9.755 6.676", "Ga 8.632 5.266 5.801", "Ga 2.601 10.279 9.399", "Ga 11.589 2.091 6.725", "Ga 2.206 3.886 1.033", "Ga 11.967 8.406 2.451", "Ga 12.477 10.992 4.371", "Ga 4.241 9.690 1.206", "Ga 12.487 3.002 2.083", "Ga 5.936 4.856 12.182", "Ga 4.745 12.420 8.454", "Ga 0.433 12.324 7.120", "Ga 3.639 5.025 10.031", "Ga 5.974 3.274 5.591", "Zn 2.048 12.050 2.370", "Zn 11.296 7.096 12.760", "Zn 3.404 4.657 7.168", "Zn 2.012 9.297 3.579", "Zn 7.160 7.461 11.970", "Zn 2.492 0.907 12.750", "Zn 11.107 5.631 3.302", "Zn 6.312 0.154 5.731", "Zn 10.731 3.633 9.991", "Zn 3.849 1.950 3.772", "Zn 0.497 0.951 4.561", "Zn 1.761 10.911 12.652", "Zn 7.567 12.417 10.192", "Zn 1.504 6.934 1.429", "Zn 9.971 11.094 2.478", "Zn 1.002 5.610 11.699", "Zn 4.617 11.605 11.755", "Zn 12.682 12.931 1.458", "Zn 0.621 12.715 10.290", "Zn 2.836 2.083 9.840", "Zn 5.071 12.426 2.334", "Zn 8.454 11.395 7.378", "Zn 5.391 7.030 7.926", "Zn 10.003 4.472 0.355", "O 12.588 7.143 1.329", "O 1.595 1.331 11.049", "O 1.824 5.426 9.904", "O 9.935 8.292 9.004", "O 2.221 5.168 5.769", "O 3.747 0.956 8.477", "O 3.807 6.108 8.480", "O 0.026 9.456 3.521", "O 10.616 7.499 3.386", "O 12.892 3.325 6.612", "O 0.121 9.935 12.914", "O 6.554 11.272 11.494", "O 9.919 4.795 4.625", "O 8.225 3.084 2.536", "O 11.085 8.898 11.663", "O 1.788 12.978 6.010", "O 2.216 7.476 3.206", "O 4.977 3.610 7.103", "O 9.745 6.339 0.533", "O 4.390 5.725 11.551", "O 9.108 0.522 10.477", "O 5.303 3.182 3.872", "O 1.494 7.913 6.439", "O 6.415 3.062 12.125", "O 6.207 8.995 7.897", "O 10.653 11.111 4.330", "O 7.367 5.660 11.362", "O 8.532 1.005 0.070", "O 2.322 3.177 8.128", "O 1.782 7.345 12.478", "O 2.869 10.179 5.198", "O 6.287 0.289 9.013", "O 0.957 3.972 12.677", "O 7.606 2.956 9.439", "O 12.345 1.728 0.783", "O 1.098 3.737 2.482", "O 8.024 10.651 9.246", "O 12.605 3.559 10.203", "O 10.635 9.379 1.543", "O 7.140 6.663 8.531", "O 1.608 11.058 7.996", "O 12.924 0.301 8.575", "O 3.266 2.423 0.801", "O 1.537 11.120 10.710", "O 11.351 8.104 6.253", "O 1.428 12.577 0.616", "O 10.091 5.386 9.680", "O 8.174 11.733 2.052", "O 3.259 9.143 7.854", "O 4.933 11.620 6.815", "O 3.584 10.100 12.490", "O 12.425 6.658 11.242", "O 9.677 0.808 3.373", "O 11.147 11.935 0.944", "O 6.061 9.227 4.734", "O 8.364 7.169 5.824", "O 12.937 6.038 7.969", "O 12.873 8.522 9.066", "O 6.022 0.991 1.812", "O 12.231 2.412 3.857", "O 4.263 0.393 12.131", "O 3.387 0.146 3.130", "O 5.615 12.062 4.168", "O 9.342 9.773 6.754", "O 8.656 4.381 7.382", "O 11.031 11.074 9.112", "O 12.912 10.671 6.191", "O 5.761 5.045 1.021", "O 10.707 2.291 8.445", "O 2.080 2.288 4.744", "O 4.545 7.903 0.862", "O 4.883 6.178 3.475", "O 11.851 0.484 11.147", "O 7.577 6.485 2.913", "O 9.489 11.005 12.160", "O 5.693 10.766 1.471", "O 4.462 1.110 5.598", "O 9.413 0.078 7.523", "O 2.387 8.550 10.214", "O 4.801 7.249 6.025", "O 9.974 2.120 5.781", "O 2.886 10.329 2.237", "O 4.347 3.325 10.048", "O 7.856 8.648 0.241", "O 2.889 5.531 1.298", "O 12.770 5.656 4.312", "O 12.060 0.380 6.014", "O 6.923 1.903 6.506", "O 10.984 4.088 2.029", "O 5.650 8.275 11.033", "O 6.955 4.822 5.096", "O 0.306 12.359 3.370", "O 8.573 9.303 3.387", "O 4.337 11.088 9.710", "O 7.957 12.014 5.498", "O 10.027 3.292 11.846"], "greatest_shear_stress_from_being_held_cubic_GPa": 0.8}, "network_in_r²SCAN": {"percent_of_atoms_by_their_number_of_bonds": {"In": {"4": 9, "5": 44, "6": 44, "7": 3}, "Ga": {"4": 75, "5": 25}, "Zn": {"3": 8, "4": 79, "5": 12}, "O": {"3": 48, "4": 52}}, "bonds'_quartiles_Å": {"In–O": [2.102, 2.159, 2.225], "Ga–O": [1.834, 1.867, 1.898], "Zn–O": [1.927, 1.972, 2.035]}, "percent_of_linked_polyhedra_that_share": {"a corner": 81, "an edge": 19, "a face": 1}, "radius_of_a_cell's_widest_void_to_the_nuclei_Å": 2.5, "Bragg_strength": 0.14, "percent_of_crystal-like_atoms": 0, "mean_Bader_charges_e": {"In": 1.94, "Ga": 1.93, "Zn": 1.31, "O": -1.29}}, "edge_states_in_HSE06": {"highest_filled": {"atoms_that_it_is_spread_over": 10, "percent_on": {"In": 2, "Ga": 2, "Zn": 14, "O": 82}}, "lowest_empty": {"atoms_that_it_is_spread_over": 144, "percent_on": {"In": 29, "Ga": 7, "Zn": 14, "O": 50}}}, "warnings_on_these_values": ["permittivities: soft_polar_mode"], "values": {"gap, in eV": {"r²SCAN": 1.14, "TASK": 2.05, "HSE06": 2.24, "HISS": 3.12, "DD-PBE0": 3.1, "DD-RSH-CAM": 3.91, "G₀W₀ on r²SCAN": 2.68}, "valence edge against a reference at the O atoms, in eV": {"r²SCAN": -10.14, "TASK": -10.62, "HSE06": -10.98, "HISS": -11.97, "DD-PBE0": -11.51, "DD-RSH-CAM": -12.36}, "conduction edge against a reference at the O atoms, in eV": {"r²SCAN": -9.01, "TASK": -8.58, "HSE06": -8.74, "HISS": -8.86, "DD-PBE0": -8.41, "DD-RSH-CAM": -8.45}, "electron's effective mass, in m₀": {"r²SCAN": 0.222, "TASK": 0.283, "HSE06": 0.252}, "optical permittivity ε∞": {"r²SCAN": 4.15, "DD-PBE0": 3.71}, "ions' part of the static permittivity": {"r²SCAN": 9.0}, "density, in g/cm³": {"r²SCAN": 5.96}, "mean In–O bond, in Å": {"r²SCAN": 2.175}, "mean Ga–O bond, in Å": {"r²SCAN": 1.879}, "mean Zn–O bond, in Å": {"r²SCAN": 1.99}, "mean number of bonds of In": {"r²SCAN": 5.41}, "mean number of bonds of Ga": {"r²SCAN": 4.25}, "mean number of bonds of Zn": {"r²SCAN": 4.04}, "mean number of bonds of O": {"r²SCAN": 3.52}}, "ageing_in_r²SCAN": {"trials": 450, "of_which_lowered_the_cell": 1, "lower_forms_taken": 1, "each_cell's_fall_in_energy_eV": [0.25], "like_trials_afterwards_at_random_sites": 24, "falls_of_over_0.04_eV_in_those": []}, "note_on_the_runs": "A run of the ageing, or of its test, holds dozens to hundreds of relaxations, of which only the longest gives the steps and atoms below. A figure in a warning there is one run's.", "run_times": ["anneals by molecular dynamics, and relaxations with a learned potential, and not DFT, 7 runs (168 atoms): 143 to 1,125 s each on one shared H100.", "r²SCAN relaxation of the atoms and the volume, in our DFT code (168 atoms): 14 s on one H200.", "r²SCAN relaxations that age the cell, in our DFT code, 2 runs (167 to 169 atoms): 435 to 1,214 s each on one H200.", "r²SCAN relaxation of the atoms and the volume, in our DFT code (168 atoms): 30 s on 16 vCPUs (AMD EPYC).", "permittivities by perturbation theory, in r²SCAN and then DD-PBE0, in our DFT code (168 atoms): 174 s on one H200.", "single points in r²SCAN, TASK, HSE06, HISS, DD-PBE0, DD-RSH-CAM, with the search for lower states, in our DFT code (168 atoms): 195 s on one H200.", "G₀W₀ on r²SCAN, in our DFT code (168 atoms): 52 s on one H200.", "effective masses by perturbation theory, in r²SCAN, TASK and HSE06, in our DFT code (168 atoms): 29 s on one H200.", "r²SCAN relaxations that test the cell's ageing, in our DFT code (167 atoms): 101 s on one H200."]}